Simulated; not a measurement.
{"formula": "SrCu2O2", "space_group": "I4_1/amd", "property": "formation and cohesive energy", "units": {"formation energy": "eV per atom", "cohesive energy": "eV per atom"}, "notes": ["These energies are for 0 K, without zero-point motion, and without spin–orbit coupling unless their method names it.", "The starting structure is a calculated one from the Materials Project, with 10 atoms in the primitive cell.", "A method without structure_from relaxed the crystal itself. Its time sums all of its runs on this crystal, with any search of magnetic orders. A method with structure_from starts from that ground state, whose runs its time leaves out, and so does one with relaxed_again_from, which then relaxes the crystal by its own method. Runs on elements and free atoms, which many crystals share, are mostly left out too. Machines differ, so like runs' times can differ severalfold. K-points are counted before symmetry."], "calculated": {"the local density approximation": [{"method": "LDA", "program": "our DFT code", "notes": ["Its PAW files were made for PBE, and in tests two programs' LDA formation energies typically differed by 0.01 eV per atom, and by 0.02 in oxides."], "values": {"formation energy": -1.579}, "vCPU_hours": 0.043, "longest_run": "Our DFT code, LDA single point with band energies (10 atoms, 75 k-points, bands at 61 k-points): 10 s on 4 vCPUs (AMD EPYC)"}], "GGAs": [{"method": "BLYP", "program": "our DFT code", "values": {"formation energy": -1.537}, "vCPU_hours": 0.04, "longest_run": "Our DFT code, BLYP single point (10 atoms, 245 k-points): 9 s on 4 vCPUs (AMD EPYC)"}, {"method": "PBE", "program": "VASP 6.6.1", "values": {"formation energy": -1.373}}, {"method": "PBE", "program": "our DFT code", "values": {"formation energy": -1.371}, "vCPU_hours": 0.04, "longest_run": "Our DFT code, PBE single point with band energies (10 atoms, 75 k-points, bands at 61 k-points): 11 s on 4 vCPUs (AMD EPYC)"}, {"method": "PBEsol", "program": "our DFT code", "values": {"formation energy": -1.399}, "vCPU_hours": 0.037, "longest_run": "Our DFT code, PBEsol single point with band energies (10 atoms, 75 k-points, bands at 61 k-points): 9 s on 4 vCPUs (AMD EPYC)"}, {"method": "PBEsol", "program": "VASP 6.6.1", "values": {"formation energy": -1.404}}, {"method": "revPBE", "program": "our DFT code", "values": {"formation energy": -1.276}, "vCPU_hours": 0.04, "longest_run": "Our DFT code, revPBE single point (10 atoms, 245 k-points): 9 s on 4 vCPUs (AMD EPYC)", "notes_on_the_results": {"notes": ["Its formation energy is from fcc Sr (space group Fm-3m, ferromagnetic in revPBE, unlike the real metal), fcc Cu (space group Fm-3m) and O₂ molecules."]}}, {"method": "RPBE", "program": "our DFT code", "values": {"formation energy": -1.271}, "vCPU_hours": 0.042, "longest_run": "Our DFT code, RPBE single point (10 atoms, 245 k-points): 9 s on 4 vCPUs (AMD EPYC)", "notes_on_the_results": {"notes": ["Its formation energy is from fcc Sr (space group Fm-3m, ferromagnetic in RPBE, unlike the real metal), fcc Cu (space group Fm-3m) and O₂ molecules."]}}], "GGAs with dispersion forces": [{"method": "BEEF-vdW", "program": "VASP 6.6.1", "values": {"formation energy": -1.436}}, {"method": "optB86b-vdW", "program": "VASP 6.6.1", "values": {"formation energy": -1.511}}, {"method": "optB88-vdW", "program": "VASP 6.6.1", "values": {"formation energy": -1.596}}, {"method": "PBE+D3", "program": "our DFT code", "values": {"formation energy": -1.368}, "vCPU_hours": 0.041, "longest_run": "Our DFT code, PBE+D3 single point with band energies (10 atoms, 75 k-points, bands at 61 k-points): 11 s on 4 vCPUs (AMD EPYC)"}, {"method": "rev-vdW-DF2", "program": "VASP 6.6.1", "values": {"formation energy": -1.51}}, {"method": "revPBE+D3", "program": "our DFT code", "values": {"formation energy": -1.259}, "vCPU_hours": 0.039, "longest_run": "Our DFT code, revPBE+D3 single point with band energies (10 atoms, 75 k-points, bands at 61 k-points): 9 s on 4 vCPUs (Intel Xeon)"}, {"method": "rVV10", "program": "VASP 6.6.1", "values": {"formation energy": -1.539}}, {"method": "vdW-DF-cx", "program": "VASP 6.6.1", "values": {"formation energy": -1.456}}, {"method": "vdW-DF2", "program": "VASP 6.6.1", "values": {"formation energy": -1.704}}, {"method": "vdW-DF3-opt2", "program": "VASP 6.6.1", "values": {"formation energy": -1.533}}], "meta-GGAs": [{"method": "LAK", "program": "VASP 6.6.1", "values": {"formation energy": -1.594}}, {"method": "MS2", "program": "VASP 6.6.1", "values": {"formation energy": -1.358}}, {"method": "revTPSS", "program": "VASP 6.6.1", "notes": ["In our tests this functional took one or more elements, which it isn't run on, to energies that seem too low by over 0.1 eV per atom. A compound could do the same."], "values": {"formation energy": -1.311}}, {"method": "r²SCAN", "program": "our DFT code", "values": {"formation energy": -1.524, "cohesive energy": 4.58}, "vCPU_hours": 0.048, "longest_run": "Our DFT code, r²SCAN relaxation (10 atoms, 75 k-points, 4 steps): 12 s on 4 vCPUs (Intel Xeon 6975P-C)", "notes_on_the_results": {"notes": ["Its formation energy is from fcc Sr (space group Fm-3m, ferromagnetic in r²SCAN, unlike the real metal; the moments lower it by about 8 meV per atom), fcc Cu (space group Fm-3m) and O₂ molecules."]}}, {"method": "r²SCAN", "program": "VASP 6.6.1", "values": {"formation energy": -1.53, "cohesive energy": 4.57}, "notes_on_the_results": {"notes": ["Its formation energy is from fcc Sr (space group Fm-3m, ferromagnetic in r²SCAN, unlike the real metal; the moments lower it by about 8 meV per atom), fcc Cu (space group Fm-3m) and O₂ molecules."]}}, {"method": "r²SCAN", "program": "ABINIT 10.8.3", "notes": ["With this program's PAW files, the formation energies of some oxides, nitrides and fluorides lay 0.04 to 0.07 eV per atom from another program's in tests."], "values": {"formation energy": -1.513}, "notes_on_the_results": {"notes": ["Its formation energy is from fcc Sr (space group Fm-3m, ferromagnetic in r²SCAN, unlike the real metal; the moments lower it by about 8 meV per atom), fcc Cu (space group Fm-3m) and O₂ molecules."]}}, {"method": "r²SCAN+D3", "program": "our DFT code", "values": {"formation energy": -1.524}, "vCPU_hours": 0.047, "longest_run": "Our DFT code, r²SCAN+D3 single point with band energies (10 atoms, 75 k-points, bands at 61 k-points): 13 s on 4 vCPUs (Intel Xeon)", "notes_on_the_results": {"notes": ["Its formation energy is from fcc Sr (space group Fm-3m, ferromagnetic in r²SCAN+D3, unlike the real metal; the moments lower it by about 8 meV per atom), fcc Cu (space group Fm-3m) and O₂ molecules."]}}, {"method": "r²SCAN+D4", "program": "our DFT code", "values": {"formation energy": -1.525}, "vCPU_hours": 0.047, "longest_run": "Our DFT code, r²SCAN+D4 single point with band energies (10 atoms, 75 k-points, bands at 61 k-points): 14 s on 4 vCPUs (Intel Xeon)", "notes_on_the_results": {"notes": ["Its formation energy is from fcc Sr (space group Fm-3m, ferromagnetic in r²SCAN+D4, unlike the real metal; the moments lower it by about 8 meV per atom), fcc Cu (space group Fm-3m) and O₂ molecules."]}}, {"method": "r²SCAN+rVV10", "program": "our DFT code", "values": {"formation energy": -1.549, "cohesive energy": 4.73}, "vCPU_hours": 0.049, "longest_run": "Our DFT code, r²SCAN+rVV10 single point with band energies (10 atoms, 75 k-points, bands at 61 k-points): 15 s on 4 vCPUs (Intel Xeon)", "notes_on_the_results": {"notes": ["Its formation energy is from fcc Sr (space group Fm-3m, ferromagnetic in r²SCAN+rVV10, unlike the real metal; the moments lower it by about 8 meV per atom), fcc Cu (space group Fm-3m) and O₂ molecules."]}}, {"method": "SCAN", "program": "VASP 6.6.1", "values": {"formation energy": -1.531}, "notes_on_the_results": {"notes": ["Its formation energy is from fcc Sr (space group Fm-3m, ferromagnetic in SCAN, unlike the real metal), fcc Cu (space group Fm-3m) and O₂ molecules."]}}], "hybrid functionals": [{"method": "B3LYP", "program": "our DFT code", "values": {"formation energy": -1.624}, "vCPU_hours": 0.19, "longest_run": "Our DFT code, B3LYP relaxation (10 atoms, 32 k-points, 6 steps): 18 s on 16 vCPUs (AMD EPYC)"}, {"method": "HSE06", "program": "our DFT code", "values": {"formation energy": -1.443}, "vCPU_hours": 0.18, "longest_run": "Our DFT code, HSE06 relaxation (10 atoms, 32 k-points, 4 steps): 14 s on 16 vCPUs (AMD EPYC)", "notes_on_the_results": {"notes": ["Its formation energy is from fcc Sr (space group Fm-3m, ferromagnetic in the lowest state that our search found in HSE06, unlike the real metal; the moments lower it by about 5 meV per atom), fcc Cu (space group Fm-3m) and O₂ molecules."]}}, {"method": "HSE06+D3", "program": "our DFT code", "values": {"formation energy": -1.45}, "vCPU_hours": 0.18, "longest_run": "Our DFT code, HSE06+D3 relaxation (10 atoms, 32 k-points, 5 steps): 14 s on 16 vCPUs (AMD EPYC)", "notes_on_the_results": {"notes": ["Its formation energy is from fcc Sr (space group Fm-3m, ferromagnetic in the lowest state that our search found in HSE06+D3, unlike the real metal; the moments lower it by about 5 meV per atom), fcc Cu (space group Fm-3m) and O₂ molecules."]}}, {"method": "HSEsol", "program": "our DFT code", "values": {"formation energy": -1.489}, "vCPU_hours": 0.31, "longest_run": "Our DFT code, HSEsol relaxation (10 atoms, 32 k-points, 5 steps): 39 s on 16 vCPUs (AMD EPYC)", "notes_on_the_results": {"notes": ["Its formation energy is from fcc Sr (space group Fm-3m, ferromagnetic in the lowest state that our search found in HSEsol, unlike the real metal), fcc Cu (space group Fm-3m) and O₂ molecules."]}}, {"method": "PBE0", "program": "our DFT code", "values": {"formation energy": -1.464}, "vCPU_hours": 0.23, "longest_run": "Our DFT code, PBE0 relaxation (10 atoms, 32 k-points, 4 steps): 19 s on 16 vCPUs (AMD EPYC)"}, {"method": "r²SCAN0", "program": "our DFT code", "values": {"formation energy": -1.579}, "vCPU_hours": 0.23, "longest_run": "Our DFT code, r²SCAN0 relaxation (10 atoms, 32 k-points, 5 steps): 21 s on 16 vCPUs (AMD EPYC)", "notes_on_the_results": {"notes": ["Its formation energy is from fcc Sr (space group Fm-3m, ferromagnetic in the lowest state that our search found in r²SCAN0, unlike the real metal), fcc Cu (space group Fm-3m) and O₂ molecules."]}}, {"method": "r²SCANh", "program": "our DFT code", "values": {"formation energy": -1.548}, "vCPU_hours": 0.16, "longest_run": "Our DFT code, r²SCANh relaxation (10 atoms, 32 k-points, 4 steps): 15 s on 16 vCPUs (AMD EPYC)", "notes_on_the_results": {"notes": ["Its formation energy is from fcc Sr (space group Fm-3m, ferromagnetic in the lowest state that our search found in r²SCANh, unlike the real metal; the moments lower it by about 15 meV per atom), fcc Cu (space group Fm-3m) and O₂ molecules."]}}]}, "without_a_value": [{"methods": ["AM05 in VASP"], "why": "It ran, and gave no value of this that we count. Its report says: Elemental O couldn't be calculated in AM05, so there is no formation energy."}, {"methods": ["r²SCAN-L in VASP"], "why": "Our set-up doesn't run it."}, {"methods": ["OFR2 in VASP"], "why": "Our set-up doesn't run it."}], "notes_on_the_results": {"notes_on_several_methods": [{"methods": ["r²SCAN", "r²SCAN+D3", "r²SCAN+D4", "r²SCAN+rVV10"], "note": "r²SCAN binds monovalent Cu in oxides too weakly against divalent Cu and the metal."}]}}